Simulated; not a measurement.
{"formula": "CoSb", "space_group": "P6_3/mmc", "property": "electric field gradients and quadrupole couplings", "method": {"name": "r²SCAN", "program": "dft", "known_error": "In our tests on 74 crystals, none a known magnet or with a U, 83 quadrupole couplings lay typically 10% from the measured ones, but small ones can be far off, and in four salts with nearly degenerate d orbitals Fe's Mössbauer splittings were mostly 1.6 to 3 times too large."}, "notes": ["The gradients are for atoms at rest. Vzz is the tensor's principal value of largest size. A coupling is the size of eQVzz/h, for the isotope's tabulated quadrupole moment Q (Stone, IAEA, INDC(NDS)-0833, 2021).", "Spin–orbit coupling is left out, which can move the gradients at and beside Sb. In our tests it moved some heavy elements' by next to nothing, and Bi's in Bi₂Se₃ by over half.", "The gradients are those of the magnetic state, whose order, uneven filling of the orbitals or slight distortion can give a site a gradient or an asymmetry that the structure's symmetry forbids. Where it makes a site's atoms differ, the largest is given. An NQR line leaves out the hyperfine field of that order, which would split it.", "The remaining notes are on the crystal's structure and ground state.", "r²SCAN puts the magnetic metals Cr, Fe and Co too low in energy beside many of their compounds, so one that has been made can seem unstable, most of all where that element is among its competing phases.", "r²SCAN can give a metal moments that are too large, or that the real one lacks, and can choose the wrong order."], "caution": "Some of these results are doubtful; see the notes after them.", "structure": {"cell": {"a": 3.871, "c": 5.158}, "sites": [["Co", "2a", 0, 0, 0], ["Sb", "2c", "1/3", "2/3", 0.25]], "relaxed_in": "r²SCAN", "starting_structure": "a measured one from the Crystallography Open Database"}, "values": {"sites": {"Co": {"Vzz_1e21_V_per_m2": -1.17, "asymmetry": 0.07, "isotope": "59Co", "quadrupole_coupling_size_MHz": 11.8, "highest_NQR_line_MHz": 2.54}, "Sb": {"Vzz_1e21_V_per_m2": 10.9, "asymmetry": 0.01, "Vzz_axis": "along c", "isotope": "121Sb", "quadrupole_coupling_size_MHz": 143, "highest_NQR_line_MHz": 42.9}}}, "ground_state": {"method": "r²SCAN", "program": "dft", "energy_above_hull_meV_per_atom": 68, "magnetic_order": "antiferromagnetic"}, "notes_on_the_results": {"notes": ["By Löwdin's projections, Sb's p orbital along the axis of Vzz holds 1.10 electrons, and the two across it 1.18 each on average. These counts move charge from anions to cations, so they compare only between sites with like neighbours, and to about 0.03 electron. In our tests an imbalance of under 0.2 electron followed the gradient poorly.", "At Co, a coarser mesh of k-points may change the gradient by up to a quarter, or by 0.04 × 10²¹ V/m² where it is small.", "The remaining notes are on the crystal's structure and ground state.", "In its magnetic order, a distortion strains the crystal by up to 0.3%, which is averaged out in the structure that is given."]}, "run_times": {"this_property": ["r²SCAN single point with electric field gradients, 2 runs (8 atoms, spin-polarised): 45 s (1,344 k-points) and 65 s (2,970 k-points) on 16 vCPUs (AMD EPYC).", "r²SCAN single point (8 atoms, 1,950 k-points, spin-polarised): 68 s on 16 vCPUs (AMD EPYC).", "Together these used 47 vCPU-minutes."]}}